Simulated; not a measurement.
{"formula": "NaN3", "space_group": "R-3m", "property": "relaxed structure and formation energy", "method": {"name": "r²SCAN", "program": "dft", "known_error": "On compounds other than oxides and halides in our tests, it missed measured formation enthalpies by 0.06 eV per atom and volumes by 1.6% on average. Its competing phases and elements may have used any of our builds. Put on one zero, their energies agreed within 0.13 meV per atom in nine of ten, but about one magnetic run in fifty ended in another state."}, "notes": ["The hull is built from a list of measured and predicted phases of these elements, in the same method. Most of those were relaxed by a learned potential and then loosely by DFT, which in a few left the potential's cell as it was.", "A label such as N1 counts that element's sites, in the structure's order.", "The formation energy is relative to bcc Na and N₂ molecules.", "r²SCAN makes azides too stable beside N₂. In our tests without dispersion, 11 metal azides all came out below their measured formation enthalpies (Gray and Waddington, 1956, Proc. R. Soc. Lond. A 235, 106), by 0.5 to 1.1 eV for each N₃ group. So an azide can seem stable though the real one would release energy by giving off N₂.", "The gap in r²SCAN is typically 20 to 30% too narrow, by our tests."], "caution": "Some of these results are doubtful; see the notes after them.", "structure": {"cell": {"a": 3.61, "c": 15.253}, "sites": [["Na", "3a", 0, 0, 0], ["N", "3b", 0, 0, 0.5], ["N", "6c", 0, 0, 0.4231]], "relaxed_in": "r²SCAN", "before_relaxation": {"source": "a calculated one from the Materials Project", "space_group": "R3m", "cell": {"a": 3.791, "c": 14.941}, "sites": [["Na", "3a", 0, 0, 0], ["N", "3a", 0, 0, 0.4171], ["N", "3a", 0, 0, 0.4966], ["N", "3a", 0, 0, 0.5758]]}}, "values": {"formation_energy_eV_per_atom": -0.129, "energy_above_hull_meV_per_atom": 0, "cohesive_energy_eV_per_atom": 3.99, "band_gap_eV": 4.48, "gap_is_direct": false, "least_direct_gap_eV": 4.92, "density_g_per_cm3": 1.88, "volume_Å3_per_atom": 14.35, "magnetic_order": "none", "dimensions_of_bonding": 3, "is_polar": false, "nearest_neighbours_Å": {"N–N": 1.17, "Na–N": 2.49}, "neighbours": {"Na": "6 N at 2.49 Å [NaN₆ octahedron]", "N1": "2 N at 1.17 Å (180° apart)", "N2": "1 N at 1.17 Å and 3 Na at 2.49 Å"}, "shortest_distances_of_other_pairs_Å": {"Na–Na": 3.61}, "lowest_mixture_of_other_formulas": [{"formula": "NaN2", "space_group": "P4/mmm", "share_of_atoms": 0.75, "formation_energy_eV_per_atom": -0.142, "structure_is_from": "OQMD"}, {"formula": "N2", "space_group": "Pa-3", "share_of_atoms": 0.25, "formation_energy_eV_per_atom": -0.016, "structure_is_from": "the Materials Project"}], "energy_above_that_mixture_meV_per_atom": -18}, "measured": ["Measured at an unlisted temperature: a = 3.646 Å and c = 15.223 Å (Stevens and Hope, Acta Crystallographica A 33, 723, 1977; COD 2310494). The relaxed volume is 1.8% smaller. In the measured cell, the relaxed fractional coordinates put every atom within 0.02 Å of its measured place.", "The measured enthalpy of formation is 0.0552 eV per atom, at 298 K, taken here to be of the form with space group R-3m (quoted by Wikipedia).", "The measured heat capacity is 19.15 J/(K·mol of atoms), at 298 K (quoted by the CRC Handbook of Chemistry and Physics, 2000).", "The measured standard entropy is 24.23 J/(K·mol of atoms), at 298 K (quoted by the CRC Handbook of Chemistry and Physics, 2000).", "A measured enthalpy of formation is usually for about 298 K, and from the elements in their standard states. It includes zero-point motion and the heat that the compound and its elements take up from 0 K, which a calculated formation energy leaves out.", "Measured: density 1.846 g/cm³ (hexagonal, 293 K).", "Measured: density 1.846 g/cm³ (F5_1, trigonal).", "Measured: formation enthalpy 21.7 kJ/mol, or 0.0562 eV/atom (298.15 K).", "Measured: formation enthalpy 21.25 kJ/mol (298 K).", "Measured: formation enthalpy 0.057 eV/atom (298 K)."], "notes_on_the_results": {"notes": ["DFT reaches this structure both by itself and after a learned potential has taken the relaxation's first steps. No distortion of lower symmetry was looked for, except any that an order of spins or orbitals brings, so the crystal may be unstable against one.", "In a separate calculation of its elastic constants at 0 K, a strain lowered the structure's energy, so it came out mechanically unstable. These values are for it undistorted.", "The crystal's relaxation began in space group R3m with 4 atoms in the primitive cell, and ended within 0.03 Å of the higher symmetry of space group R-3m.", "Through its 6 N, Na shares edges with 6 Na.", "Another structure of this formula, one from the Materials Project in space group C2/m, lies 1 meV per atom below the crystal, which counts as a tie, and has nearly the same volume.", "The relaxed crystal is itself among the listed phases, one from the Materials Project, and the Materials Project or the COD lists a sample in its space group.", "No moments survive from a start with parallel spins.", "The band gap is indirect, from the zone-boundary point k = (0, 0, 1.5) to the zone-boundary point k = (0.5, 0, 0.5). The least direct gap lies at the zone-boundary point k = (0.5, 0, 0.5). Here k is in the reciprocal axes of the conventional cell."]}, "run_times": {"relaxation_and_ground_state": ["r²SCAN single point, 3 runs (4 atoms): from 5 s to 6 s (both of those: 196 k-points, spin-polarised) on 4 vCPUs (AMD EPYC), summing to 16 s.", "r²SCAN relaxation, 2 runs (4 atoms): 4 s (108 k-points, 6 steps) and 7 s (196 k-points, 8 steps) on 4 vCPUs (AMD EPYC).", "r²SCAN single point with band energies, 3 runs (4 atoms, 196 k-points): from 4 s (bands at 37 k-points) to 5 s (bands at 153 k-points) on 4 vCPUs (AMD EPYC), summing to 13 s.", "Together these used 2.7 vCPU-minutes."]}}